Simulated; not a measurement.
{"formula": "SrBi2Ta2O9", "space_group": "I4/mmm", "property": "surface energy and band edges", "of": {"face": "(1 0 1)", "terminations": ["Bi, with O at 0.19 Å beneath it as cut", "O, with Sr at 0.30 Å beneath it as cut"]}, "method": {"name": "r²SCAN on a slab", "program": "dft"}, "notes": ["The cut breaks 8.2 Sr–O (2.73 to 2.76 Å), 4.1 Bi–O (2.30 Å) and 4.1 Ta–O (1.96 Å) bonds per nm², besides 8.2 Bi–O (2.92 Å) contacts, for the two new faces together.", "The slab's two sides differ, so its energy and stress are their means, and any pair of numbers is in the order of the terminations.", "The slab is bare and stoichiometric. A learned potential (PET-OMat) chose its cut.", "The values leave out spin–orbit coupling.", "The remaining notes are on the crystal's structure and ground state.", "A real form can lie above another if it is made at high pressure or temperature. DFT can also misrank two forms, as r²SCAN puts rutile above anatase, and hcp Co above bcc.", "With spin–orbit coupling a gap in r²SCAN is usually too narrow, so it needn't be nearer the real one than the gap without."], "caution": "Some of these results are doubtful; see the notes after them.", "structure": {"cell": {"a": 3.905, "c": 24.673}, "sites": [["Sr", "2a", 0, 0, 0], ["Bi", "4e", 0, 0, 0.2005], ["Ta", "4e", 0, 0, 0.4138], ["O", "2b", 0, 0, 0.5], ["O", "4d", 0, 0.5, 0.25], ["O", "4e", 0, 0, 0.3377], ["O", "8g", 0, 0.5, 0.0774]], "relaxed_in": "r²SCAN", "starting_structure": "a calculated one from the Materials Project", "slab": {"atoms": 70, "thickness_A": 19.3, "surface_cell": {"a": 3.9, "b": 12.64, "gamma": 98.9}}}, "values": {"mean_surface_energy_J_per_m2": null, "ionisation_energy_eV": null, "electron_affinity_eV": null}, "ground_state": {"method": "r²SCAN", "program": "dft", "energy_above_hull_meV_per_atom": 21, "magnetic_order": "none"}, "notes_on_the_results": {"notes": ["As cut, the slab has an electric field inside, from a polar cut or from charge that passes between its sides, and it wasn't relaxed. Another termination of this face needn't have one. Such a field tilts a slab's levels, and makes its energy depend on its thickness. So its figures are unreliable, and none is given as a value.", "The remaining notes are on the crystal's structure and ground state.", "The crystal lies 21 meV per atom above another structure of this formula, a measured one (COD 1525918) in space group Cmc2_1.", "Without spin–orbit coupling, a wide gap in r²SCAN of an oxide of Bi is typically within about 10% of the measured edge of absorption."], "on_the_method": {"known_error": "None applies, since it gives no value."}}, "run_times": {"this_property": ["The learned potential PET-OMat, first guess at the structure, which DFT may not use (14 atoms): 9 s on 4 vCPUs (Intel Xeon).", "The learned potential PET-OMat, screening and relaxations of candidate slabs, 4 runs (at most 128 atoms): from 2.0 min (1 face) to 11 min (13 faces) on 16 vCPUs, summing to 22 min.", "r²SCAN single point, 18 runs: from 16 s (84 atoms, 2 k-points, cell with vacuum) to 4.1 min (70 atoms, 70 k-points, cell with vacuum) on 16 vCPUs, summing to 23 min.", "r²SCAN single point, 10 runs: from 7 s (14 atoms, 16 k-points, cell with vacuum) to 25 s (28 atoms, 36 k-points, cell with vacuum) on 4 vCPUs (AMD EPYC), summing to 2.6 min.", "r²SCAN relaxation in a fixed cell, 7 runs (cell with vacuum): from 11 s (28 atoms, 25 k-points, 4 steps) to 4.3 min (140 atoms, 6 k-points, 10 steps) on 16 vCPUs (AMD EPYC), summing to 15 min.", "r²SCAN relaxation in a fixed cell (14 atoms, 25 k-points, cell with vacuum, 6 steps): 10 s on 4 vCPUs (AMD EPYC).", "r²SCAN single point with band energies, 4 runs (cell with vacuum): from 22 s (28 atoms, 36 k-points, bands at 23 k-points) to 9.4 min (140 atoms, 6 k-points, bands at 17 k-points) on 16 vCPUs, summing to 16 min.", "r²SCAN single point with band energies (14 atoms, 49 k-points, bands at 1 k-point): 7 s on 4 vCPUs (AMD EPYC).", "HSE06 single point with band energies (14 atoms, 49 k-points, bands at 4 k-points): 13 s on 16 vCPUs (AMD EPYC).", "HSE06 single point, 2 runs (cell with vacuum): 31 s (14 atoms, 16 k-points) and 25 min (84 atoms, 2 k-points) on 16 vCPUs (AMD EPYC).", "HSE06 single point (84 atoms, 2 k-points, cell with vacuum): 40 min on 32 vCPUs (Intel Xeon).", "Together these used 49 vCPU-hours.", "These runs were for 7 cuts of its faces together."]}}